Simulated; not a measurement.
{"formula": "YOF", "space_group": "R-3m", "property": "a dopant's or impurity's charge states, levels and formation energy", "of": {"defect": "interstitial K"}, "series": ["Guests between the atoms in YOF (R-3m)", "K between the atoms in different crystals"], "results": {"r²SCAN": {"method": {"name": "r²SCAN supercell at one k-point, searched from several starting structures in PBEsol, corrected for its size, and set against HSE06's band edges, with the energies of the states that are stable or nearly so from a larger supercell of 132 atoms", "program": "VASP 6.6.1 for the supercells and the alignment of the band edges, and our DFT code for the host's permittivities, gap in HSE06 and competing phases, with our own scripts for the search, the relaxations and the size correction", "known_error": "As it's run here, against 10 measured levels of interstitials (all in Si or Ge), this method was 0.08 eV off on average, or 7% of the gap (18% at worst), where guessing mid-gap is 27% off. Any that it didn't find in the gap (2) count as at its edge. That passed our mark. The tests of the method as it's run here weren't blind: the calculation, and our rules for which values count, were refined after results on those cases had been seen, though nothing was fitted to them. Formation energies were checked only for 8 interstitial 3d metals in Si, and were 0.43 eV (16%) from measured ones on average, and mostly too low.", "formation_energies": "They are VASP's, all shifted by under 0.01 eV, which is our DFT code's difference from it on single points at a charge of +1, each with its own elements. That is because VASP's PAW files here are lighter."}, "values": {"host_band_gap_in_HSE06_eV": 6.64, "stable_charges": null, "transition_levels": [{"charges": "+1/-1", "above_valence_band_eV": null, "below_conduction_band_eV": null}], "formation_energy_with_fermi_level_at_valence_band_top_eV": {"+1": -1.04, "-1": null}, "formation_energy_with_fermi_level_in_mid_gap_eV": 2.28, "growth_for_these_energies": {"favours_the_defect": "most", "chemical_potentials_from_elements_at_0_K_eV": {"K": 0.0}, "in_equilibrium_with": ["elemental K"]}}, "bader_charges": {"method": "Bader's partition of r²SCAN's density in our DFT code, on VASP's structures and spins, in units of e. They are usually much smaller than formal charges.", "doubt": "For this defect, or for many in silicon, our DFT code warned of the partition, or left some electrons in basins without a nucleus. So all these charges may be far off.", "by_the_cell's_charge": {"+1": {"guest": 0.77, "nearest_neighbours": [{"element": "O", "count": 2, "mean_charge": -1.45, "in_the_perfect_crystal": -1.44}, {"element": "F", "count": 6, "mean_charge": -0.85, "in_the_perfect_crystal": -0.85}]}, "−2": {"guest": 0.75, "nearest_neighbours": [{"element": "O", "count": 2, "mean_charge": -1.46, "in_the_perfect_crystal": -1.44}, {"element": "F", "count": 6, "mean_charge": -0.86, "in_the_perfect_crystal": -0.85}]}, "−3": {"guest": 0.74, "nearest_neighbours": [{"element": "O", "count": 2, "mean_charge": -1.47, "in_the_perfect_crystal": -1.44}, {"element": "F", "count": 6, "mean_charge": -0.86, "in_the_perfect_crystal": -0.85}]}}}, "second_code": {"method": "Our DFT code repeated the stable states in r²SCAN as single points on VASP's structures and spins, with its own PAW files and its own energies of the elements. It then searched each for a lower electronic state, with the spin free and the atoms held. The structures, the band edges, any change in a larger supercell and any hydrogen-like estimate are taken from the first calculation, so those aren't checked.", "formation_energy_from_the_elements_in_mid_gap": {"VASP_eV": 2.28, "dft_eV": 2.28, "difference_as_percent": -0.1}, "search_by_charge": {"+1": "It found no state more than 0.05 eV lower.", "−2": "It found no state more than 0.05 eV lower.", "−3": "It found no state more than 0.05 eV lower."}}}, "HSE06": {"method": {"name": "HSE06 supercell at one k-point, with the atoms relaxed from where r²SCAN left them after a search in PBEsol, and corrected for its size, with r²SCAN's changes of energy in a larger supercell of 132 atoms", "program": "Our DFT code, after the semilocal runs in VASP 6.6.1, with our own scripts for the search, the relaxations and the size correction", "known_error": "As it's run here, against 9 measured levels of interstitials (all in Si or Ge), this method was 0.13 eV off on average, or 12% of the gap (28% at worst), where guessing mid-gap is 26% off. Any that it didn't find in the gap (2) count as at its edge. That missed our pass mark, since it lacked over a fifth of the levels. It gave no value for 1 more. The tests of the method as it's run here weren't blind: the calculation, and our rules for which values count, were refined after results on those cases had been seen, though nothing was fitted to them."}, "values": {"host_band_gap_eV": 6.64, "stable_charges": null, "transition_levels": null}}, "DD-RSH-CAM": {"method": {"name": "DD-RSH-CAM supercell at one k-point, with the atoms relaxed from where r²SCAN left them after a search in PBEsol, and corrected for its size, with r²SCAN's changes of energy in a larger supercell of 132 atoms", "program": "Our DFT code, after the semilocal runs in VASP 6.6.1, with our own scripts for the search, the relaxations and the size correction", "known_error": "As it's run here, against 9 measured levels of interstitials (all in Si or Ge), this method was 0.23 eV off on average, or 20% of the gap (54% at worst), and mostly too high, where guessing mid-gap is 26% off. Any that it didn't find in the gap (2) count as at its edge. That missed our pass mark, since it lacked over a fifth of the levels. It gave no value for 1 more. The tests of the method as it's run here weren't blind: the calculation, and our rules for which values count, were refined after results on those cases had been seen, though nothing was fitted to them."}, "values": {"host_band_gap_eV": 8.52, "stable_charges": null, "transition_levels": null}}}, "agreement": "No functional gave this defect settled charges or levels, so there are none to compare.", "formation_energy_from_the_elements_in_mid_gap": {"about": "The guest comes from its element at 0 K, and any atom that it replaces returns to its own, so no compound limits their chemical potentials. The Fermi level is in the middle of HSE06's gap, and each method has its own lowest charge there. The elements have r²SCAN's structures and magnetic orders in each method, but for weak moments and moves worth under 0.05 eV, and any change that r²SCAN found in a larger supercell is added in each. Unless it's noted otherwise, the r²SCAN and rev-vdW-DF2 values are VASP's, shifted by our DFT code's difference from it on single points in r²SCAN. The HSE06 value comes from the same code and supercells as its levels, with no dispersion forces. The rev-vdW-DF2 value comes from single points in VASP on r²SCAN's structures and spins, at each charge within 0.5 eV of the lowest in r²SCAN. HSE06's and rev-vdW-DF2's formation energies haven't been checked against measurements.", "r²SCAN": {"program": "VASP, shifted towards our DFT code", "charge": 1, "energy_eV": 2.28}, "HSE06": {"no_value": "It isn't settled in this method."}, "rev-vdW-DF2": {"program": "VASP, shifted towards our DFT code", "charge": 1, "energy_eV": 2.29}, "agreement": {"on_the_sign": "they agree", "spread_eV": 0.01, "spread_as_percent_of_the_mean_size": 0}}, "explaining_quantities": {"about": "These are for the first supercell, and the charges that came out stable, except those whose energy is only an estimate. Each functional relaxes from the last one's structure, and stops once it's predicted to gain under 8 meV more (16 in r²SCAN, after its first step), so distances may be a few hundredths of an Å off its own minimum, or still the last one's. One k-point can split bonds that should be equal, by as much as 6% for a soft centre in a narrow gap, and so a splitting of that size doesn't show a real distortion. A guest's move off its site may be false too. Orbitals are Kohn–Sham ones at the supercell's one k-point, which misses the band edges, and count from that functional's own valence-band top with no correction for the cell's charge, so they aren't transition levels. The nearest atoms needn't all be bonded.", "host_band_edges_on_r²SCAN's_structure_with_the_mean_potentials_aligned": {"r²SCAN": {"valence_band_top_eV": 0.0, "conduction_band_bottom_eV": 5.5}, "HSE06": {"valence_band_top_eV": -0.74, "conduction_band_bottom_eV": 5.89}}, "host_static_permittivity_in_r²SCAN_principal_values": [11.8, 12.6, 12.6], "r²SCAN": {"moments_and_shares": "within VASP's atomic spheres", "by_charge": {"+1": {"is_settled": false, "no_atom_moved_in_this_functional": true, "nearest_atoms_Å": {"F": [2.36, 2.36, 2.36, 2.36, 2.36, 2.37], "O": [2.38, 2.38]}, "largest_move_of_a_host_atom_Å": 0.17, "the_cell's_moment_μB": 0, "highest_filled_orbital": {"eV": -0.05, "percent_on_the_guest": 0}, "lowest_empty_orbital": {"eV": 5.38, "percent_on_the_guest": 5}}, "-2": {"is_settled": false, "nearest_atoms_Å": {"F": [2.35, 2.36, 2.36, 2.38, 2.38, 2.38], "O": [2.37, 2.4], "Y": [2.93, 2.94]}, "largest_move_of_a_host_atom_Å": 0.29, "the_cell's_moment_μB": 1, "moment_on_the_guest_μB": 0.01, "highest_filled_orbital": {"eV": 4.48, "percent_on_the_guest": 1}, "lowest_empty_orbital": {"eV": 5.3, "percent_on_the_guest": 3}}, "-3": {"is_settled": false, "nearest_atoms_Å": {"F": [2.35, 2.35, 2.35, 2.39, 2.39, 2.39], "O": [2.36, 2.41], "Y": [2.93]}, "largest_move_of_a_host_atom_Å": 0.31, "the_cell's_moment_μB": 0, "highest_filled_orbital": {"eV": 4.43, "percent_on_the_guest": 1}, "lowest_empty_orbital": {"eV": 5.6, "percent_on_the_guest": 6}}}}, "HSE06": {"moments_and_shares": "Hirshfeld's and Voronoi's, in our DFT code", "by_charge": {"+1": {"is_settled": false, "no_atom_moved_in_this_functional": true, "nearest_atoms_Å": {"F": [2.36, 2.36, 2.36, 2.36, 2.37, 2.37], "O": [2.39, 2.39]}, "largest_move_of_a_host_atom_Å": 0.17, "the_cell's_moment_μB": 0, "highest_filled_orbital": {"eV": -0.07, "percent_on_the_guest": 0}, "lowest_empty_orbital": {"eV": 6.52, "percent_on_the_guest": 3}}, "-2": {"is_settled": false, "nearest_atoms_Å": {"F": [2.36, 2.36, 2.36, 2.38, 2.39, 2.39], "O": [2.37, 2.4]}, "largest_move_of_a_host_atom_Å": 0.3, "the_cell's_moment_μB": 1, "moment_on_the_guest_μB": 0.01, "highest_filled_orbital": {"eV": 5.04, "percent_on_the_guest": 0}, "lowest_empty_orbital": {"eV": 6.43, "percent_on_the_guest": 1}}, "-3": {"is_settled": false, "nearest_atoms_Å": {"F": [2.35, 2.35, 2.35, 2.39, 2.39, 2.39], "O": [2.36, 2.41]}, "largest_move_of_a_host_atom_Å": 0.33, "the_cell's_moment_μB": 0, "highest_filled_orbital": {"eV": 4.96, "percent_on_the_guest": 0}, "lowest_empty_orbital": {"eV": 6.75, "percent_on_the_guest": 3}}}}, "DD-RSH-CAM": {"moments_and_shares": "Hirshfeld's and Voronoi's, in our DFT code", "by_charge": {"+1": {"is_settled": false, "nearest_atoms_Å": {"F": [2.35, 2.36, 2.35, 2.36, 2.36, 2.36], "O": [2.39, 2.39]}, "largest_move_of_a_host_atom_Å": 0.17, "the_cell's_moment_μB": 0, "highest_filled_orbital": {"eV": -0.04, "percent_on_the_guest": 0}, "lowest_empty_orbital": {"eV": 8.45, "percent_on_the_guest": 2}}, "-2": {"is_settled": false, "nearest_atoms_Å": {"F": [2.35, 2.36, 2.36, 2.38, 2.38, 2.39], "O": [2.37, 2.4]}, "largest_move_of_a_host_atom_Å": 0.31, "the_cell's_moment_μB": 1, "moment_on_the_guest_μB": 0.01, "highest_filled_orbital": {"eV": 5.74, "percent_on_the_guest": 0}, "lowest_empty_orbital": {"eV": 8.33, "percent_on_the_guest": 1}}, "-3": {"is_settled": false, "nearest_atoms_Å": {"F": [2.34, 2.35, 2.35, 2.39, 2.39, 2.39], "O": [2.36, 2.41]}, "largest_move_of_a_host_atom_Å": 0.33, "the_cell's_moment_μB": 0, "highest_filled_orbital": {"eV": 5.72, "percent_on_the_guest": 0}, "lowest_empty_orbital": {"eV": 8.68, "percent_on_the_guest": 2}}}}}, "structure": {"host": {"relaxed_in": "r²SCAN", "relaxed_by": "our DFT code", "cell": {"a": 3.796, "c": 18.899}, "sites": [["Y", "6c", 0, 0, 0.2415], ["O", "6c", 0, 0, 0.1213], ["F", "6c", 0, 0, 0.3695]], "starting_structure": "a measured one from the Crystallography Open Database"}, "defect_in_r²SCAN": {"supercell_vectors_Å": [[7.592, -6.575, 0.0], [-7.592, -2.192, 6.3], [-1.898, -7.671, -6.3]], "the_16_nearest_atoms_from_the_guest_by_charge_Å": {"+1, not settled": [["F", -1.95, -1.12, 0.72], ["F", 1.94, 1.12, -0.72], ["F", 0.0, 2.24, 0.73], ["F", 0.01, -2.24, -0.73], ["F", -1.95, 1.13, -0.72], ["F", 1.95, -1.13, 0.72], ["O", 0.0, 0.0, 2.38], ["O", 0.0, 0.0, -2.38], ["Y", -1.98, -1.14, -1.87], ["Y", 1.98, 1.14, 1.87], ["Y", 0.0, 2.29, -1.87], ["Y", 0.01, -2.29, 1.87], ["Y", 1.99, -1.15, -1.86], ["Y", -1.99, 1.15, 1.86], ["F", -0.01, 4.36, -0.7], ["F", 0.02, -4.36, 0.7]], "-2, not settled": [["F", -2.01, -1.03, 0.67], ["F", -0.01, -2.26, -0.66], ["F", -1.91, 1.2, -0.7], ["O", 0.06, -0.04, -2.37], ["F", 2.04, 1.05, -0.64], ["F", 1.95, -1.15, 0.74], ["F", 0.08, 2.27, 0.71], ["O", 0.0, 0.06, 2.4], ["Y", 2.01, -1.12, -1.82], ["Y", -1.98, 1.12, 1.86], ["Y", 1.96, 1.17, 1.86], ["Y", -2.02, -1.18, -1.87], ["Y", -0.01, 2.43, -1.88], ["Y", 0.07, -2.41, 1.92], ["O", -1.97, -3.21, 2.24], ["O", 2.02, 3.23, -2.19]], "-3, not settled": [["F", 1.9, -1.2, 0.69], ["F", -0.07, 2.25, 0.65], ["F", 1.98, 1.04, -0.7], ["O", -0.1, 0.0, 2.36], ["F", -1.97, 1.12, -0.76], ["F", -2.04, -1.07, 0.62], ["F", -0.09, -2.28, -0.72], ["O", -0.02, -0.06, -2.41], ["Y", -2.03, 1.1, 1.8], ["Y", 1.96, -1.11, -1.88], ["Y", -1.95, -1.2, -1.87], ["Y", 2.06, 1.19, 1.89], ["Y", -0.01, -2.44, 1.87], ["Y", -0.09, 2.4, -1.94], ["O", 1.86, -3.2, -2.29], ["O", 1.95, 3.21, -2.25]]}}}, "notes": {"on all the methods": ["Charges from +1 to −3 were calculated, in a supercell of 66 atoms whose images lie 10.0 Å apart. There, at one mean-value k-point, away from Γ, VASP relaxed 137 defect structures with PBEsol, and then, with r²SCAN, the best at each charge that the defect held. A relaxation stops, often at its first step in the second functional, once it is predicted to gain under 4 meV more in the first or 8 meV in the second (16 after its first step), and that gain is counted. One that runs out of steps may have up to 50 meV left. The size correction (after Kumagai and Oba) uses a static permittivity of 11.8 to 12.6 by axis. Of the structures in PBEsol, 120 began from random places, at charges of +1, 0, −1, −2 and −3. An earlier best structure at each such charge was also relaxed further in PBEsol, towards a tolerance of 0.2 meV. Where PBEsol left other forms near the best there, the lowest few were relaxed in r²SCAN too. That stage, with its finds carried to nearby charges, lowered the first supercell's own state by 0.42 eV at −3.", "Only its likeliest places and some random ones were calculated, so a lower one may have been missed.", "A guest that takes a host atom's site, and leaves that atom between the others, can count as this defect too, but the search often misses such forms. The values aren't compared with those of the two as separate defects, which may cost less.", "At a charge of −1 the larger supercell changed the energy by far more than is usual, so the two cells may have relaxed to different structures, and the energies and levels there are less sure. The capture's numbers may then be far off, since its energy includes that change, and its relaxation is the first cell's.", "Only the nearest neighbours are listed, so longer bonds may be left out.", "Every value leaves out spin–orbit coupling, which in r²SCAN hardly changes the host's gap.", "The host was relaxed with its symmetry kept. On a coarser k-mesh that both codes took, VASP's gap with the supercell's PAW files differs from our DFT code's in HSE06 by −0.002 eV (+0.0%), and in DD-RSH-CAM by +0.013 eV (+0.2%).", "DD-RSH-CAM's share of exact exchange comes from the electronic permittivity in r²SCAN, and wasn't made self-consistent. Fitted to the screening in the random-phase approximation on r²SCAN's bands, its inverse range is 1.47 Å⁻¹.", "The search can still miss a lower structure. In 91 settled defects of a random sample, twelve further random starting structures at each charge that they held lowered the least energy at some Fermi level by over 0.1 eV in 11, in r²SCAN's first supercell. The median of those falls was 0.4 eV (17% of the gap), and the largest 1.9 eV. Counting unstable charges too, 27 of 424 states fell by over 0.1 eV. This record's search had one more round than was tested there, and how often that still misses a structure wasn't measured.", "At a charge of −3, the search's last stage replaced its earlier state, for a gain of under 0.5 eV. That earlier state could still be the lower in a larger supercell or a hybrid.", "To scale any error here, 0.1 eV is 1.5% of this crystal's gap in HSE06. The tests and other runs of ours that the methods' notes cite mostly used earlier builds of the programs."], "on r²SCAN": ["Aligned by the mean electrostatic potential, HSE06's valence-band top lies 0.74 eV below r²SCAN's, and its conduction-band bottom 0.39 eV above r²SCAN's, whose gap is 5.50 eV with the supercell's settings. Unless it is said below, a deep level stays put while those edges move, so its depth changes by that edge's shift.", "With r²SCAN, VASP also relaxed the states that are stable or nearly so in a larger supercell, of 132 atoms whose images lie 12.8 Å apart, and corrected them likewise. That changed their energies by −0.08 eV at +1, +0.68 eV at −1, +0.40 eV at −2 and +0.55 eV at −3. The results include those changes, while the structures and the relaxation that follows a capture are the first cell's. Any other charge takes the change of the nearest one that was repeated. Counting from the valence-band top, the first cell alone gave (+1/−1) unsettled at 5.73 eV; (−1/−2) at 6.17 eV; (−2/−3) at 6.20 eV. Not all of that is settled. A still larger cell might move (−2/−3) by up to as much again, either way.", "At a charge of +1, it has 6 F at 2.36 Å and 2 O at 2.38 Å. At a charge of −2, with one unpaired electron and 32% of the atoms' spin on two Y, it has 6 F at 2.35 to 2.38 Å and 2 O at 2.37 to 2.40 Å. At a charge of −3, it has 6 F at 2.35 to 2.39 Å and 2 O at 2.36 to 2.41 Å.", "The following capture's numbers are only for information, and aren't settled, since the energy of one of its two charges isn't. At a charge of −2 the defect can capture a hole from the valence-band top, which frees 5.89 eV. The atoms then move, by 2.4 amu^½ Å in mass-weighted distance, and give 0.98 eV to phonons, so the emission peaks at 4.90 eV. Of that relaxation, 0.29 eV is the correction for the cell's size, mostly for the ions' polarisation beyond it. The motion and its forces are only those within the cell. By the forces that set off that motion, the phonons' mean energy is 48 meV, and so the Huang–Rhys factor is 20. That makes the band 0.51 eV wide at half its height in the cold, and 0.60 eV at 300 K. The two states' parabolas cross 6.1 eV up, which is the classical barrier to capture without light. Any error in HSE06's gap passes into these energies. This capture is at the level (−1/−2), 5.89 eV above the valence-band top and 0.75 eV below the conduction-band bottom. That isn't among the levels above, since the state at a charge of −1 misses being stable by 0.15 eV where it comes nearest. In that state, it has 6 F at 2.36 Å and 2 O at 2.39 Å.", "At a charge of −2 or −3 the defect has more electrons than its kind usually holds. The extra electrons may be trapped on the host's atoms beside it, and no run shows whether they would be lower if trapped far away.", "These further numbers aren't settled. A state at a charge of 0 isn't counted, since a carrier might trap itself more deeply. If it is counted, then by r²SCAN's own states, at +1, 0, −1, −2 and −3, (+1/−2) lies 0.60 eV below the conduction-band bottom, and the metastable (+1/0) lies 0.56 eV below the conduction-band bottom. At a charge of 0 the search for a trapped electron found one that is bound by 1.21 eV, but only 17% of it lies on its leading atom. The distortion that traps the electron costs 1.12 eV, so that its light would peak at 4.31 eV.", "At a charge of −3, but for the move of the conduction-band bottom to HSE06's, electrons are bound hardly more deeply than in the perfect crystal, if at all, and may lie on the host. So that charge isn't counted. The closed shell at a charge of −1 came out unstable beside a stable open one, from whose structure it may not have been started. So a lower form or spin of it may have been missed, and its energy and levels aren't settled. A charge more negative than 0 would be unusual for this defect, and isn't counted. A charge of 0 may be stable too, since there is only a bound on its energy. Whether a charge more negative than −1 is stable isn't known, since that turns on an energy that this method can't give.", "These numbers aren't settled, and are only for information. The charges that came out stable are +1, −2 and −3. With the Fermi level at the valence-band top, the formation energy came out at 11.18 eV at a charge of −1, 17.07 eV at −2 and 23.42 eV at −3. Counted from the valence-band top, the runs put the level (+1/−2) at 6.04 eV and the level (−2/−3) at 6.35 eV.", "With the Fermi level less than 1.04 eV above the valence-band top its energy is below zero, so it would form until it had pushed the Fermi level back.", "HSE06 often makes so wide a gap too narrow, by a few tenths of an eV or, in the widest, by over 2 eV, so levels may lie further from one edge or both than is given, and one just inside the true gap may be missed. The edges' error also passes into the formation energies of charged states, and of those with a shallow or localised carrier.", "The chemical potentials rest on energies at 0 K in r²SCAN, by our DFT code, of the elements, the host and any competing phases, each relaxed within its symmetry and searched for lower magnetic states in small cells. Those phases were picked from lists of known and predicted crystals by earlier calculations and learned potentials' estimates, so one may have been missed. Unmeasured cells that seem to be only the host with a little of the guest weren't counted."], "on HSE06": ["Our DFT code then relaxed the perfect cell and five of the defect's structures in HSE06, on the same lattice. The perfect cell's atoms moved by up to 0.01 Å, which gained 0.02 eV, and the defect's structures were given the same moves beforehand. The valence-band top and the gap of 6.64 eV are HSE06's by our DFT code for the crystal's own cell, whose atoms were relaxed likewise, but on a k-mesh and with its symmetry kept. That hardly changed the gap.", "The study in r²SCAN has these doubts. At a charge of −3, but for the move of the conduction-band bottom to HSE06's, electrons are bound hardly more deeply than in the perfect crystal, if at all, and may lie on the host. So that charge isn't counted. The closed shell at a charge of −1 came out unstable beside a stable open one, from whose structure it may not have been started. So a lower form or spin of it may have been missed, and its energy and levels aren't settled. A charge more negative than 0 would be unusual for this defect, and isn't counted. A charge of 0 may be stable too, since there is only a bound on its energy. Whether a charge more negative than −1 is stable isn't known, since that turns on an energy that this method can't give. The hybrid started only from its structures, so a level beside a charge of −1, −2 and −3 isn't settled here either.", "At each structure's end our DFT code searched for a lower electronic state, with the net spin free. The atoms were held in that search, so it can miss a state that is lower only once they have moved. For the states that count it found none more than 0.03 eV lower.", "With r²SCAN, VASP also relaxed the states that are stable or nearly so in a larger supercell, of 132 atoms whose images lie 12.8 Å apart, and corrected them likewise. That changed their energies by −0.08 eV at +1, +0.68 eV at −1, +0.40 eV at −2 and +0.55 eV at −3. HSE06 wasn't run in that cell, and its energies at those charges are given the same changes. A still larger cell might move a level by up to as much again, either way. Any other charge takes the change of the nearest one that was repeated.", "As the Fermi level rises through the gap, the defect's charge seems to go from +1 to −2, then −3. (+1/−2) isn't settled: at a charge of 0, the search for a trapped electron found, as its lowest, one that has at most a quarter of its orbital on any one atom, and whose depth this method can't give. Such a carrier can still be a small polaron that one atom shares with its neighbours. By r²SCAN or r²SCAN+rVV10, with the self-interaction taken out, most that we examined had over two thirds of their orbital on seven atoms. Whatever that state's energy, the charges +1 and −1 cross 6.17 eV above the valence-band top and 0.47 eV below the conduction-band bottom, so the donor level is at least that deep. The charge of −2 may not be stable at all, since the state at a charge of 0 may lie lower. (−2/−3) isn't settled, and came out 6.39 eV above the valence-band top and 0.25 eV below the conduction-band bottom.", "Counting from the valence-band top, the study from r²SCAN's energies, in the same gap, has (+1/−2) unsettled at 6.04 eV; (−2/−3) at 6.35 eV. Not all of that study's levels are settled.", "At a charge of +1, it has 6 F at 2.36 Å and 2 O at 2.39 Å. At a charge of −2, with one unpaired electron and 65% of the atoms' spin on six Y, it has 6 F at 2.36 to 2.39 Å and 2 O at 2.37 to 2.40 Å. At a charge of −3, it has 6 F at 2.35 to 2.39 Å and 2 O at 2.36 to 2.41 Å.", "The defect's own relaxation in HSE06 gained 0.00 eV at +1, 0.01 eV at −1, 0.01 eV at −2 and 0.01 eV at −3.", "The following capture's numbers are only for information, and aren't settled, since one of its two states isn't counted as stable. At a charge of −2 the defect can capture a hole from the valence-band top, which frees 5.96 eV. The atoms then move, by 2.4 amu^½ Å in mass-weighted distance, and give 1.08 eV to phonons, so the emission peaks at 4.88 eV. Of that relaxation, 0.29 eV is the correction for the cell's size, mostly for the ions' polarisation beyond it. The motion and its forces are only those within the cell. By the forces that set off that motion, the phonons' mean energy is 50 meV, and so the Huang–Rhys factor is 22. That makes the band 0.55 eV wide at half its height in the cold, and 0.63 eV at 300 K. The two states' parabolas cross 5.5 eV up, which is the classical barrier to capture without light. Any error in HSE06's gap passes into these energies. This capture is at the level (−1/−2), 5.96 eV above the valence-band top and 0.68 eV below the conduction-band bottom. That isn't among the levels above, since the state at a charge of −1 misses being stable by 0.14 eV where it comes nearest. In that state, it has 6 F at 2.36 Å and 2 O at 2.38 Å.", "That near the conduction-band bottom, and at so high a charge, (−2/−3) may not lie in the gap at all, given the error of the correction for the cell's size. At a charge of −2 or −3 the defect has more electrons than its kind usually holds. The extra electrons may be trapped on the host's atoms beside it, and no run shows whether they would be lower if trapped far away.", "These further numbers aren't settled. A state at a charge of 0 isn't counted, since a carrier is held only weakly or loosely, and a distortion that wasn't calculated might trap it. If it is counted, then by HSE06's own states, at +1, 0, −1, −2 and −3, (+1/−2) lies 0.54 eV below the conduction-band bottom, the metastable (+1/0) lies 0.48 eV below the conduction-band bottom and the uncounted state at a charge of 0 misses being stable by 0.05 eV.", "HSE06 often makes so wide a gap too narrow, by a few tenths of an eV or, in the widest, by over 2 eV, so levels may lie further from one edge or both than is given, and one just inside the true gap may be missed."], "on DD-RSH-CAM": ["Our DFT code then relaxed the perfect cell and five of the defect's structures in DD-RSH-CAM, on the same lattice. The perfect cell's atoms moved by up to 0.01 Å, which gained 0.02 eV, and the defect's structures were given the same moves beforehand. The valence-band top and the gap of 8.52 eV are DD-RSH-CAM's by our DFT code for the crystal's own cell, whose atoms were relaxed likewise, but on a k-mesh and with its symmetry kept. That hardly changed the gap. DD-RSH-CAM's share of exact exchange falls from 100% at short range to 31% at long range, which is the inverse of the crystal's electronic permittivity, and is half way between at 0.3 Å.", "The study in r²SCAN has these doubts. At a charge of −3, but for the move of the conduction-band bottom to HSE06's, electrons are bound hardly more deeply than in the perfect crystal, if at all, and may lie on the host. So that charge isn't counted. The closed shell at a charge of −1 came out unstable beside a stable open one, from whose structure it may not have been started. So a lower form or spin of it may have been missed, and its energy and levels aren't settled. A charge more negative than 0 would be unusual for this defect, and isn't counted. A charge of 0 may be stable too, since there is only a bound on its energy. Whether a charge more negative than −1 is stable isn't known, since that turns on an energy that this method can't give. The hybrid started only from its structures, so a level beside a charge of −1, −2 and −3 isn't settled here either.", "At each structure's end our DFT code searched for a lower electronic state, with the net spin free. The atoms were held in that search, so it can miss a state that is lower only once they have moved. For the states that count it found none more than 0.03 eV lower.", "With r²SCAN, VASP also relaxed the states that are stable or nearly so in a larger supercell, of 132 atoms whose images lie 12.8 Å apart, and corrected them likewise. That changed their energies by −0.08 eV at +1, +0.68 eV at −1, +0.40 eV at −2 and +0.55 eV at −3. DD-RSH-CAM wasn't run in that cell, and its energies at those charges are given the same changes. A still larger cell might move a level by up to as much again, either way. Any other charge takes the change of the nearest one that was repeated.", "As the Fermi level rises through the gap, the defect's charge seems to go from +1 to −2, then −3. (+1/−2) isn't settled: at a charge of 0, the search for a trapped electron found, as its lowest, one that has at most a quarter of its orbital on any one atom, and whose depth this method can't give. Such a carrier can still be a small polaron that one atom shares with its neighbours. By r²SCAN or r²SCAN+rVV10, with the self-interaction taken out, most that we examined had over two thirds of their orbital on seven atoms. Whatever that state's energy, the charges +1 and −1 cross 7.48 eV above the valence-band top and 1.05 eV below the conduction-band bottom, so the donor level is at least that deep. The charge of −2 may not be stable at all, since the state at a charge of 0 may lie lower. (−2/−3) isn't settled, and came out 7.70 eV above the valence-band top and 0.82 eV below the conduction-band bottom.", "Counting from the valence-band top, the study from r²SCAN's energies, in HSE06's gap of 6.6 eV, has (+1/−2) unsettled at 6.04 eV; (−2/−3) at 6.35 eV. That puts (−2/−3) 0.29 eV below HSE06's conduction-band bottom. Not all of that study's levels are settled.", "At a charge of +1, it has 6 F at 2.36 Å and 2 O at 2.39 Å. At a charge of −2, with one unpaired electron and 66% of the atoms' spin on six Y, it has 6 F at 2.35 to 2.39 Å and 2 O at 2.37 to 2.40 Å. At a charge of −3, it has 6 F at 2.34 to 2.39 Å and 2 O at 2.36 to 2.41 Å.", "The defect's own relaxation in DD-RSH-CAM gained 0.01 eV at +1, 0.04 eV at −1, 0.04 eV at −2 and 0.04 eV at −3.", "The following capture's numbers are only for information, and aren't settled, since one of its two states isn't counted as stable. At a charge of −2 the defect can capture a hole from the valence-band top, which frees 7.26 eV. The atoms then move, by 2.4 amu^½ Å in mass-weighted distance, and give 1.20 eV to phonons, so the emission peaks at 6.06 eV. Of that relaxation, 0.29 eV is the correction for the cell's size, mostly for the ions' polarisation beyond it. The motion and its forces are only those within the cell. By the forces that set off that motion, the phonons' mean energy is 56 meV, and so the Huang–Rhys factor is 22. That makes the band 0.61 eV wide at half its height in the cold, and 0.68 eV at 300 K. The two states' parabolas cross 7.6 eV up, which is the classical barrier to capture without light. Any error in DD-RSH-CAM's gap passes into these energies. This capture is at the level (−1/−2), 7.26 eV above the valence-band top and 1.26 eV below the conduction-band bottom. That isn't among the levels above, since the state at a charge of −1 misses being stable by 0.14 eV where it comes nearest. In that state, it has 6 F at 2.36 Å and 2 O at 2.39 Å.", "At a charge of −2 or −3 the defect has more electrons than its kind usually holds. The extra electrons may be trapped on the host's atoms beside it, and no run shows whether they would be lower if trapped far away.", "These further numbers aren't settled. A state at a charge of 0 isn't counted, since a carrier is held only weakly or loosely, and a distortion that wasn't calculated might trap it. If it is counted, then by DD-RSH-CAM's own states, at +1, 0, −1, −2 and −3, (+1/−2) lies 1.12 eV below the conduction-band bottom, the metastable (+1/0) lies 1.06 eV below the conduction-band bottom and the uncounted state at a charge of 0 misses being stable by 0.06 eV.", "In our tests on oxides of Zn, Cd or main-group metals, DD-RSH-CAM's gap was usually wider than the measured one, in nine of them by 0.7 eV on average. So this gap may be too wide, and levels may lie nearer one edge or both than is given."]}, "run_times": ["HSE06 single point, with a search for lower states, in our DFT code, 2 runs (66 to 67 atoms): 165 to 251 s each on 8 vCPUs (AMD EPYC).", "HSE06 relaxation, with a search for lower states, in our DFT code, 6 runs (66 to 67 atoms): 174 to 2,088 s each on 8 vCPUs (AMD EPYC, Intel Xeon).", "HSE06 band edges of the host in our DFT code (6 atoms): 12 s on 16 vCPUs (AMD EPYC).", "HSE06 relaxation of the host's own cell in our DFT code (6 atoms): 43 s on 8 vCPUs (AMD EPYC).", "HSE06 band edges of the host in our DFT code (6 atoms): 22 s on 8 vCPUs (AMD EPYC).", "DD-RSH-CAM single point, with a search for lower states, in our DFT code, 2 runs (66 to 67 atoms): 333 to 415 s each on 8 vCPUs (AMD EPYC).", "DD-RSH-CAM relaxation, with a search for lower states, in our DFT code, 6 runs (66 to 67 atoms): 368 to 2,903 s each on 8 vCPUs (AMD EPYC, Intel Xeon).", "DD-RSH-CAM band edges of the host in our DFT code (6 atoms): 27 s on 16 vCPUs (AMD EPYC).", "DD-RSH-CAM relaxation of the host's own cell in our DFT code (6 atoms): 59 s on 8 vCPUs (AMD EPYC).", "DD-RSH-CAM band edges of the host in our DFT code (6 atoms): 104 s on 8 vCPUs (Intel Xeon).", "HSE06 single point of a reference in our DFT code (1 atoms): 16 s on 8 vCPUs (AMD EPYC).", "r²SCAN single point, with a search for lower states, in our DFT code, 4 runs (66 to 67 atoms): 31 to 235 s each on 8 vCPUs (AMD EPYC, Intel Xeon).", "r²SCAN single point of a reference in our DFT code (1 atoms): 3 s on 8 vCPUs (AMD EPYC)."]}